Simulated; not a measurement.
{"formula": "AuRh5Se8", "space_group": "F-43m", "property": "relaxed structure and formation energy", "method": {"name": "r²SCAN", "program": "dft", "known_error": "On compounds other than oxides and halides in our tests, it missed measured formation enthalpies by 0.06 eV per atom and volumes by 1.6% on average. Its competing phases and elements may have used any of our builds. Put on one zero, their energies agreed within 0.13 meV per atom in nine of ten, but about one magnetic run in fifty ended in another state."}, "notes": ["A learned potential took the relaxation's first steps, and DFT finished it. No distortion of lower symmetry was looked for, except any that an order of spins or orbitals brings, so the crystal may be unstable against one.", "The values with spin–orbit coupling rest on a further run, with no atom moved and the spins started along c. All the others leave it out.", "The hull is built from a list of measured and predicted phases of these elements, in the same method. Most of those were relaxed by a learned potential and then loosely by DFT, which in a few left the potential's cell as it was.", "In our tests the cohesive energies of 22 transition metals missed by 0.4 eV per atom on average, and a compound carries its elements' errors in proportion.", "The states at the Fermi level are averaged over about 0.1 eV.", "A label such as Rh1 counts that element's sites, in the structure's order.", "The formation energy is relative to fcc Au, fcc Rh and trigonal Se.", "Our list of phases has no other structure of this formula, so none was compared.", "The magnetic orders were compared without spin–orbit coupling, which is strong on Rh, and can change which is lowest."], "caution": "Some of these results are doubtful; see the notes after them.", "structure": {"cell": {"a": 10.432}, "sites": [["Au", "4a", 0, 0, 0], ["Rh", "4c", 0.25, 0.25, 0.25], ["Rh", "16e", 0.6253, 0.6253, 0.6253], ["Se", "16e", 0.3844, 0.3844, 0.3844], ["Se", "16e", 0.8607, 0.8607, 0.8607]], "relaxed_in": "r²SCAN", "before_relaxation": {"source": "a calculated one from the Alexandria database", "space_group": "F-43m", "cell": {"a": 10.508}, "sites": [["Au", "4a", 0, 0, 0], ["Rh", "4c", 0.25, 0.25, 0.25], ["Rh", "16e", 0.6249, 0.6249, 0.6249], ["Se", "16e", 0.384, 0.384, 0.384], ["Se", "16e", 0.8603, 0.8603, 0.8603]]}}, "values": {"formation_energy_eV_per_atom": -0.422, "energy_above_hull_meV_per_atom": 54, "cohesive_energy_eV_per_atom": 4.05, "band_gap_eV": 0.0, "states_at_fermi_level_per_eV_per_atom": 0.44, "unenhanced_sommerfeld_coefficient_mJ_per_K2_per_mol_of_atoms": 1.04, "density_g_per_cm3": 7.86, "volume_Å3_per_atom": 20.27, "magnetic_order": "antiferromagnetic", "kind_of_order_is_decided_in_this_method": true, "net_moment_μB_per_formula_unit": 0.0, "formation_energy_with_spin_orbit_eV_per_atom": -0.421, "band_gap_with_spin_orbit_eV": 0.0, "states_at_fermi_level_with_spin_orbit_per_eV_per_atom": 0.43, "dimensions_of_bonding": 3, "is_polar": false, "nearest_neighbours_Å": {"Rh–Se": 2.43, "Au–Se": 2.52}, "neighbours": {"Au": "4 Se at 2.52 Å [AuSe₄ tetrahedron]", "Rh1": "4 Se at 2.43 Å [RhSe₄ tetrahedron]", "Rh2": "6 Se (3 at 2.47 and 3 at 2.52 Å) [RhSe₆ octahedron, angles 83 to 96°]", "Se1": "4 Rh (1 at 2.43 and 3 at 2.52 Å)", "Se2": "3 Rh at 2.47 Å and 1 Au at 2.52 Å"}, "shortest_distances_of_other_pairs_Å": {"Rh–Rh": 3.68}, "lowest_mixture_of_other_formulas": [{"formula": "Rh2Se3", "space_group": "Pbcn", "share_of_atoms": 0.714, "formation_energy_eV_per_atom": -0.512, "structure_is_from": "the Materials Project"}, {"formula": "RhSe2", "space_group": "Pnma", "share_of_atoms": 0.214, "formation_energy_eV_per_atom": -0.517, "structure_is_from": "the Materials Project"}, {"formula": "Au", "share_of_atoms": 0.071}], "energy_above_that_mixture_meV_per_atom": 54}, "notes_on_the_results": {"notes": ["In a separate calculation of its elastic constants at 0 K, a strain lowered the structure's energy, so it came out mechanically unstable. These values are for it undistorted.", "Through its 4 Se, Au shares corners with 12 Rh. Through its 4 Se, Rh1 shares corners with 12 Rh (Rh–Se–Rh 122°). Through its 6 Se, Rh2 shares edges with 6 Rh, and corners with 3 Au and 3 Rh (Rh–Se–Rh 122°).", "DFT often gives a metal weak moments that the real one lacks, so this one's may not be real."]}, "run_times": {"relaxation_and_ground_state": ["The learned potential PET-MAD, first guess at the structure, which DFT may not use (14 atoms): 10 s on 4 vCPUs (AMD EPYC).", "r²SCAN single point, 14 runs: from 10 s (14 atoms, 5×5×5 k-mesh, light settings) to 2.5 min (28 atoms, 36 k-points, spin-polarised, light settings) on 4 vCPUs, summing to 8.4 min.", "r²SCAN single point, 9 runs (spin-polarised): from 14 s (14 atoms, 432 k-points) to 58 s (28 atoms, 216 k-points) on 16 vCPUs, summing to 4.6 min.", "r²SCAN relaxation, 8 runs (spin-polarised): from 16 s (14 atoms, 5×5×5 k-mesh, 5 steps) to 3.9 min (28 atoms, 72 k-points, 9 steps) on 16 vCPUs, summing to 9.7 min.", "r²SCAN relaxation (14 atoms, 5×5×5 k-mesh, 3 steps): 16 s on 4 vCPUs (AMD EPYC).", "r²SCAN single point with band energies (28 atoms, 216 k-points, bands at 66 k-points, spin-polarised): 2.0 min on 16 vCPUs (AMD EPYC).", "r²SCAN single point with density of states (28 atoms, 32 k-points, 256-point k-mesh for the density of states, spin-polarised): 38 s on 16 vCPUs (AMD EPYC).", "r²SCAN+SOC single point with density of states (28 atoms, 32 k-points, 256-point k-mesh for the density of states): 2.7 min on 16 vCPUs (Intel Xeon).", "Together these used 5.8 vCPU-hours."]}}